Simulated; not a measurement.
{"formula": "Ba(H2PO2)2", "space_group": "Ccce", "property": "electric field gradients and quadrupole couplings", "method": {"name": "r²SCAN+rVV10", "program": "dft", "known_error": "In our tests on 74 crystals, 83 quadrupole couplings of various elements lay typically 10% from the measured ones, and within 25% four times in five, though small ones can be far off."}, "notes": ["The gradients are for atoms at rest. Vzz is the tensor's principal value of largest size. A coupling is the size of eQVzz/h, for the isotope's tabulated quadrupole moment Q (Stone, IAEA, INDC(NDS)-0833, 2021).", "Our tests had no ²H. Where water or a CH₃, NH₃ or NH₄ group turns, a measured coupling is an average, and can be far smaller.", "The remaining notes are on the crystal's structure and ground state.", "The gap in r²SCAN+rVV10 is typically 20 to 30% too narrow, by our tests."], "values": {"sites": {"Ba": {"Vzz_1e21_V_per_m2": 7.36, "asymmetry": 0.11, "isotope": "137Ba", "quadrupole_coupling_size_MHz": 42.0, "highest_NQR_line_MHz": 21.0}, "H": {"Vzz_1e21_V_per_m2": 1.67, "asymmetry": 0.02, "isotope": "2H", "quadrupole_coupling_size_MHz": 0.115, "highest_NQR_line_MHz": 0.087}, "P": {"Vzz_1e21_V_per_m2": -0.65, "asymmetry": 0.2}, "O": {"Vzz_1e21_V_per_m2": 7.76, "asymmetry": 0.07, "Vzz_axis": "towards a neighbouring P", "isotope": "17O", "quadrupole_coupling_size_MHz": 4.81, "highest_NQR_line_MHz": 1.44}}}, "structure": {"origin_choice": 2, "cell": {"a": 6.259, "b": 15.062, "c": 6.125}, "sites": [["Ba", "4a", 0, 0.25, 0.25], ["H", "16i", 0.1208, 0.0436, 0.6195], ["P", "8f", 0, 0.6021, 0.25], ["O", "16i", 0.1497, 0.1543, 0.896]], "relaxed_in": "r²SCAN+rVV10", "starting_structure": "a measured one from the Crystallography Open Database"}, "ground_state": {"method": "r²SCAN+rVV10", "program": "dft", "energy_above_hull_meV_per_atom": 53, "magnetic_order": "none"}, "notes_on_the_results": {"notes": ["Among the atoms of O, Vzz lies along 4 different directions.", "By Löwdin's projections, O's p orbital along the axis of Vzz holds 1.54 electrons, and the two across it 1.76 each on average. These counts move charge from anions to cations, so they compare only between sites with like neighbours, and to about 0.03 electron. In our tests such counts followed large changes of a gradient, but not always those of about 10%."]}, "run_times": {"this_property": ["r²SCAN+rVV10 single point with electric field gradients (22 atoms, 144 k-points): 8 s on 16 vCPUs (AMD EPYC).", "r²SCAN+rVV10 single point (22 atoms, 144 k-points): 10 s on 16 vCPUs (AMD EPYC).", "Together these used 4.8 vCPU-minutes."]}}